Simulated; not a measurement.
{"formula": "Na2BaPbO4", "space_group": "I-42m", "property": "infrared spectrum", "method": {"name": "r²SCAN, from the harmonic vibrations at Γ and the Born charges", "program": "dft", "known_error": "In our tests of r²SCAN on 200 measured infrared and Raman lines of 41 crystals, half of the frequencies were within 1.6% and nine in ten within 7%, soft ones worst, but no intensity was compared with a measurement."}, "notes": ["By symmetry, the optical modes are 2A1 + 2B1, seen in Raman spectra alone; 4B2 + 6E, seen in both Raman and infrared spectra; and A2, seen in neither.", "The lines are at their harmonic, transverse frequencies. Stability away from Γ wasn't calculated. Only some are described one by one, mostly the strongest. Intensities are areas, averaged over directions and for a mole of the formula as it's written. A relative one has the largest as 100, and is null where symmetry forbids the line. Brackets give the direction of the field that is absorbed. Only the main shares of the kinetic energy are given. A line with no motion named may still stretch bonds.", "The values leave out spin–orbit coupling.", "The remaining notes are on the crystal's structure and ground state.", "The gap in r²SCAN is typically 20 to 30% too narrow, by our tests."], "caution": "Some of these results are doubtful; see the notes after them.", "values": {"infrared_active_lines": 10, "strongest_line_cm-1": 518, "its_intensity_km_per_mol": 1009, "total_intensity_km_per_mol": 3703, "highest_polar_longitudinal_frequency_cm-1": 588, "lines": [{"frequency_cm-1": 103, "symmetry": "E (⊥ c)", "relative_intensity": 19, "raman_active": true, "kinetic_energy": "Ba 66%, Pb 27%"}, {"frequency_cm-1": 104, "symmetry": "B2 (∥ c)", "relative_intensity": 14, "raman_active": true, "kinetic_energy": "Ba 67%, Pb 22%"}, {"frequency_cm-1": 154, "symmetry": "B2 (∥ c)", "relative_intensity": 5, "raman_active": true, "kinetic_energy": "Na 89%"}, {"frequency_cm-1": 173, "symmetry": "E (⊥ c)", "relative_intensity": 41, "raman_active": true, "kinetic_energy": "O 93%", "motion": "turns PbO₄ groups"}, {"frequency_cm-1": 188, "symmetry": "E (⊥ c)", "relative_intensity": 5, "raman_active": true, "kinetic_energy": "Na 53%, O 28%, Pb 16%"}, {"frequency_cm-1": 192, "symmetry": "B2 (∥ c)", "relative_intensity": 60, "raman_active": true, "kinetic_energy": "O 80%, Pb 19%", "motion": "bends PbO₄ groups"}, {"frequency_cm-1": 368, "symmetry": "E (⊥ c)", "relative_intensity": 90, "raman_active": true, "kinetic_energy": "O 63%, Na 36%"}, {"frequency_cm-1": 507, "symmetry": "B2 (∥ c)", "relative_intensity": 33, "raman_active": true, "kinetic_energy": "O 95%", "motion": "stretches Pb–O antisymmetrically"}, {"frequency_cm-1": 518, "symmetry": "E (⊥ c)", "relative_intensity": 100, "raman_active": true, "kinetic_energy": "O 93%", "motion": "stretches Pb–O antisymmetrically"}, {"frequency_cm-1": 554, "symmetry": "A1", "relative_intensity": null, "raman_active": true, "kinetic_energy": "O 100%", "motion": "stretches Pb–O symmetrically"}], "all_absorbing_lines_cm-1": [103, 104, 154, 173, 188, 192, 263, 368, 507, 518], "their_relative_intensities": [19, 14, 5, 41, 5, 60, 0, 90, 33, 100]}, "structure": {"cell": {"a": 5.997, "c": 7.369}, "sites": [["Na", "4d", 0, 0.5, 0.25], ["Ba", "2a", 0, 0, 0], ["Pb", "2b", 0, 0, 0.5], ["O", "8i", 0.2065, 0.2065, 0.3473]], "relaxed_in": "r²SCAN", "starting_structure": "a calculated one from the Alexandria database"}, "ground_state": {"method": "r²SCAN", "program": "dft", "energy_above_hull_meV_per_atom": 48, "magnetic_order": "none"}, "notes_on_the_results": {"notes": ["The second strongest line, at 368 cm⁻¹, is 90% as strong as the strongest, so a small error could make them change places.", "The Born charges, as means over directions and each element's atoms, are 1.01 for Na, 2.68 for Ba, 3.31 for Pb and −2.00 for O.", "The stiffness against its softest strain is too small, or too uncertain, to tell whether the structure is mechanically stable."]}, "run_times": {"this_property": ["r²SCAN DFPT Γ-point phonons, permittivity and Born charges with their ground state (8 atoms, 5×5×5 k-mesh, 6×6×6 k-mesh for the field's response in a reduced basis): 3.0 min on 16 vCPUs (Intel Xeon)."]}}